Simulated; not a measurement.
{"formula": "Ca3Ta2O8", "space_group": "C2/c", "property": "effective masses", "method": {"name": "r²SCAN without spin–orbit coupling or phonons, as the bare bands' conductivity masses, averaged over each edge's carriers at 300 K", "program": "The DFT code and BoltzTraP2 26.3.1"}, "notes": ["A carrier's mass is the harmonic mean over directions.", "The distance to the next band is the least at one k-point, among the states within 0.1 eV of the edge.", "Spin–orbit coupling on its heavy atoms can change the masses markedly.", "Values are capped at 50 mₑ. A heavier mass is only rough, and the interpolation's noise can make it far too light.", "Coordinates of k are in the reciprocal axes of the conventional cell.", "The remaining notes are on the crystal's structure and ground state.", "In a wide-gap oxide of Ti, V, Nb, Ta, Mo or W, the gap in r²SCAN is typically 0 to 15% below the measured edge of absorption, by our tests."], "caution": "Some of these results are doubtful; see the notes after them.", "values": {"electron_mass_mₑ": 5.4, "electron_masses_by_direction_mₑ": {"at 6° from [10−1]": 3.8, "along b": 6.1, "along [101]": 7.7}, "electron_density_of_states_mass_mₑ": 8.5, "effective_density_of_conduction_states_at_300_K_per_cm3": 6.2e+20, "conduction_bottom_at": "zone-boundary point k = (0.5, 0.5, 0)", "distance_to_the_next_conduction_band_eV": 0.0, "hole_mass_mₑ": 3.6, "hole_masses_by_direction_mₑ": {"along c": 1.2, "along b": "over 50", "normal to the bc plane": "over 50"}, "hole_density_of_states_mass_mₑ": 9.4, "effective_density_of_valence_states_at_300_K_per_cm3": 7.3e+20, "valence_top_at": "Γ", "distance_to_the_next_valence_band_eV": 0.18}, "structure": {"cell": {"a": 9.974, "b": 8.774, "c": 9.088, "beta": 113.41}, "sites": [["Ca", "4e", 0, 0.2223, 0.25], ["Ca", "8f", 0.1695, 0.0663, 0.0018], ["Ta", "8f", 0.0764, 0.3576, 0.6214], ["O", "8f", 0.023, 0.4199, 0.1122], ["O", "8f", 0.0602, 0.1583, 0.5293], ["O", "8f", 0.1228, 0.3117, 0.8566], ["O", "8f", 0.2227, 0.0955, 0.3169]], "relaxed_in": "r²SCAN", "starting_structure": "a calculated one from the Alexandria database"}, "ground_state": {"method": "r²SCAN", "program": "dft", "energy_above_hull_meV_per_atom": 58, "magnetic_order": "none"}, "notes_on_the_results": {"notes": ["Holes, whose edge lies at Γ: 1.24 mₑ along c, 60 along b and 110 normal to the bc plane, with a harmonic mean of 3.60. Their density-of-states mass, with all bands and valleys, is 9.44 mₑ. At the edge's own wavevector, the next band lies 0.28 eV lower. Among the states within 0.1 eV of the edge, that vertical distance falls to about 0.18 eV.", "The remaining notes are on the crystal's structure and ground state.", "Another structure of this formula, one from the Materials Project in space group I4_1/a, lies 33 meV per atom below the crystal."], "on_the_method": {"known_error": "We have no test on bands as narrow as its electrons' and holes', whose masses depend strongly on the functional, and whose real carriers often hop as small polarons."}}, "run_times": {"this_property": ["r²SCAN single point with band energies, 5 runs (26 atoms, 32 k-points): from 10 s (bands at 44 k-points) to 55 s (bands at 320 k-points) on 16 vCPUs (AMD EPYC), summing to 2.8 min.", "BoltzTraP2, band interpolation and Boltzmann transport (26 atoms, 10 bands, 552 irreducible k-points): 8 s on 4 vCPUs (Intel Xeon).", "Together these used 45 vCPU-minutes."]}}